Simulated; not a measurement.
{"formula": "HgSnSe", "space_group": "Cmme", "property": "optical response and colour of a metal", "method": {"name": "r²SCAN+rVV10", "program": "dft", "known_error": "In our tests on 21 metals, its reflectance near 633 nm missed the measured one by 4 percentage points in the median, but by 19 to 28 in copper, TiN and AuAl₂, and in an earlier test by 38 in VN."}, "notes": ["The spectrum is that of independent particles, without local fields or spin–orbit coupling. The free electrons' damping isn't calculated, but taken as 0.1 eV. The transitions between bands are smeared by 0.1 eV, and their lifetimes, which would smooth peaks and dips, are left out.", "A reflectance is a flat surface's at normal incidence, and the colour is that of its mirror reflection in daylight. They and ε are means over polarisations. The film is free-standing and has that mean ε, and the sunlight is AM1.5G. The sphere is far smaller than the wavelength, and a value for a range is a mean over photon energy.", "The lowest plasmon is taken as the first energy at which ε₁ rises through zero with an ε₂ under 2, or under 5 if that zero is sharp. The strongest peak of energy loss can lie far higher. Over 8 eV ε₁ often grazes zero, so the plasmon can be many eV wide, and another zero could have counted. Its energy hasn't been tested against measurement."], "structure": {"cell": {"a": 5.914, "b": 6.014, "c": 8.958}, "sites": [["Hg", "4c", 0, 0, 0], ["Sn", "4g", 0, 0.25, 0.3358], ["Se", "4g", 0, 0.25, 0.6444]], "relaxed_in": "r²SCAN+rVV10", "starting_structure": "a calculated one from the Alexandria database"}, "values": {"unscreened_plasma_energy_of_free_electrons_eV": 3.45, "least_unscreened_plasma_energy_over_polarisations_eV": 3.01, "polarisation_of_plasmon_and_onset": "along a", "lowest_plasmon_eV": 14.03, "interband_onset_eV": null, "reflectance_percent": {"450 nm": 59, "550 nm": 57, "633 nm": 54, "650 nm": 54}, "permittivity_at_633_nm": {"ε1": 13, "ε2": 32}, "interband_ε2": {"0.5 eV": 21, "0.75 eV": 13, "1 eV": 11, "1.25 eV": 13, "1.5 eV": 17, "2 eV": 32, "3 eV": 20, "5 eV": 4.9}, "colour_CIELAB": {"L*": 80, "a*": -2, "b*": -2, "C*": 3}, "sunlight_absorbed_by_an_opaque_piece_percent": 47, "daylight_through_a_10_nm_film_percent": 14, "width_of_hyperbolic_range_eV": 0.0, "absorption_of_a_small_sphere_in_water_um2_per_um3": {"400 to 700 nm": 8.8, "700 to 1350 nm": 3.7}, "mean_interband_ε2_from_800_to_2500_nm": 15}, "ground_state": {"method": "r²SCAN+rVV10", "program": "dft", "energy_above_hull_meV_per_atom": 43, "magnetic_order": "none"}, "notes_on_the_results": {"notes": ["The free electrons' plasma energy is 3.45 eV (4.1 along a, 3.2 along b and 3.0 along c). The plasmon is given for light polarised along a, where the crystal conducts best. That polarisation's ε₁ first rises through zero at 0.90 eV, but with an ε₂ of 14 that is too damped to count as a plasmon. The lowest zero that is sharp, or has little loss, is the plasmon at 14.03 eV.", "Up to 8 eV, the mean ε₂ of the transitions between bands has local peaks of 23 at 0.6 eV and 32 at 2.0 eV. For light polarised along a, the ε₂ of the transitions between bands is already over 1 at 0.3 eV, the lowest energy that is looked at, so no onset is given. A clear window, in which it stays under 1 just above the plasmon, is looked for only where the plasmon lies under 5 eV.", "At 633 nm, by axis, ε is 11 + 45i along a, 17 + 40i along b and 13 + 11i along c. Depending on the polarisation, it reflects 63% along a, 61% along b and 39% along c, a contrast of 24 points.", "Between 0.5 and 5 eV, a small sphere of it in water absorbs with its most prominent peak at 0.84 eV, where its cross-section for each volume is 5.5 μm² per μm³ and ε is −0.64 + 9.9i for the polarisation that absorbs most. By 5 eV that cross-section has risen further, to 113. The sphere's plasmon needs ε₁ near −3.5 and a small ε₂.", "From 2.12 eV to 3.25 eV, ε₁ is negative for one polarisation and positive for another, and that is the widest of several such stretches. But to count as hyperbolic it has to be larger in size than ε₂ in both, and no such range is 0.05 eV wide. Within that stretch it comes nearest at 2.64 eV, where ε is −12 + 21i along a, −9.8 + 27i along b and 12 + 17i along c.", "The remaining notes are on the crystal's structure and ground state.", "The crystal's relaxation began in space group C2/m with 6 atoms in the primitive cell, and ended within 0.03 Å of the higher symmetry of space group Cmme."]}, "run_times": {"this_property": ["r²SCAN+rVV10 single point with independent-particle optics (6 atoms, 384 k-points, 45 empty bands): 35 min on 4 vCPUs (AMD EPYC)."]}}